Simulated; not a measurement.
{"material": "Pnma PtGe(101) on Pmmn Cu₃Sn(021)", "family": "joints between two conductors", "design": {"substrate": "Cu3Sn", "film": "PtGe", "fit": 1}, "method": "One abrupt interface between two stoichiometric slabs in vacuum, at 0 K, with the film strained to the substrate. Indices are on the axes of each space group's standard setting. Each crystal was relaxed beforehand in r²SCAN+rVV10 in VASP. The learned potential PET-MAD ranked its faces and endings, and with D3 chose the arrangement, and but for magnetic metals and some other magnets set the film's thinning and inner displacements and each slab's far face, which DFT holds as they are. r²SCAN+rVV10 in our DFT code (PAW, 480 eV, dipole correction) relaxed up to 6 Å on each side of the interface, and the same atoms of each slab alone, for up to three pairs of endings. The values are those of the pair with the highest work of separation less the cost of its two cuts, which is the potential's less what the bare slabs gain in DFT.", "check_against_measurements": {"summary": "The works were compared with published values for 30 pairs. The 6 pairs of solid elements, whose values rest on estimated surface energies, were 0.27 J/m² off (root mean square), but the 24 of a metal on a carbide, nitride or boride, mostly measured as liquid drops and then raised by 28% (the median by which the solid metals' calculated surface energies exceed their liquids' measured surface tensions), were 1.3 J/m² too high on average, and their differences hardly beat predicting none (1.15 against 1.26 J/m²). The work functions of 41 faces, nearly all of elements, were 0.31 eV off, and 0.11 eV too low on average. Works between other compounds, and the distance, are unchecked. About a fifth of the library was added after this comparison: most of its magnets, ordered alloys and semimetals, every crystal of over 24 atoms, and those with Pr, Nd or a noble gas.", "properties": {"work of separation": {"bar": "missed, with an error in a change of 1.18 J/m², against a bar of 0.45 and 1.44 for predicting no change", "least_change_taken_as_resolved": "1.45 J/m²"}, "contact potential": {"bar": "missed, with an error in a change of 0.41 eV, against a bar of 0.30 and 0.82 for predicting no change", "least_change_taken_as_resolved": "0.45 eV"}}}, "warnings": ["Nothing tests how far the two crystals would react in time, or whether this interface could be grown. Other faces, endings or oxygen contents can give very different values."], "substrate": {"formula": "Cu3Sn", "space_group": "Pmmn", "lattice_lengths_A": [4.282, 5.459, 4.757], "face": "(021)", "cells_in_the_ending": 1, "outer_planes_before_relaxing": "Cu₃Sn, Cu₃Sn at 0.9 Å, Cu₃Sn at 2.4 Å", "on_the_relaxed_bare_face": "each element's outermost atom lies at a depth of 0.0 Å for Sn and 0.2 Å for Cu", "bare_work_function_eV": 4.53}, "film": {"formula": "PtGe", "space_group": "Pnma", "lattice_lengths_A": [5.757, 3.713, 6.092], "face": "(101)", "cells_in_the_ending": 1, "outer_planes_before_relaxing": "Pt₂Ge, Ge at 0.9 Å, Ge at 1.7 Å, Pt₂Ge at 2.5 Å", "on_the_relaxed_bare_face": "each element's outermost atom lies at a depth of 0.0 Å for Ge and 0.2 Å for Pt", "note": "The lattice lengths are the unstrained crystal's, and the bare levels the strained film's.", "bare_work_function_eV": 4.99}, "fit": "3 cells of PtGe(101) on 2 of Cu₃Sn(021), with [10-1] along [100], in 93.9 Å² and 152 atoms; the film is strained by +2.2% and −1.5% in the plane and +0.2% along its normal", "values": {"work_of_separation_J_per_m2": 2.27, "shortest_distance_across_A": 2.38, "contact_potential_eV": 0.46}, "standard_errors": {}, "definitions": {"work_of_separation_J_per_m2": "The energy to part the interface into two relaxed slabs, with the film still strained.", "shortest_distance_across_A": "The shortest distance between an atom of the substrate and one of the film.", "contact_potential_eV": "The film's work function less the substrate's, on the bare faces that join."}, "search": ["the learned potential PET-MAD, with D3's dispersion, relaxed 32 placings of 2 pairs of endings, and has a work of separation of 2.44 J/m² for this one", "Cu₃Sn ends, before relaxing and in one cell of its face, in Cu₃Sn, Cu₃Sn at 0.9 Å, Cu₃Sn at 2.4 Å", "PtGe ends, before relaxing and in one cell of its face, in Pt₂Ge, Ge at 0.9 Å, Ge at 1.7 Å, Pt₂Ge at 2.5 Å"], "other_endings": ["in the same DFT with PtGe ending in Ge, Pt₂Ge at 0.8 Å, Pt₂Ge at 2.5 Å, which ranks 0.29 J/m² behind: contact potential +0.53 eV and work of separation 1.99 J/m², with a bare work function of 5.05 eV for PtGe and Ge–Cu nearest across (its joined cell's furthest atom, of Cu, moved 1.44 Å; less sure, for a rearranged joined cell)"], "bonding": "shortest distance across 2.38 Å (Ge–Cu, the film's atom first); contacts within 1.17 times their covalent radii and 0.7 Å of both atoms' shortest: Ge–Cu 8.5 per nm² at 2.38–2.89 Å, Pt–Cu 19.2 per nm² at 2.60–3.08 Å, Pt–Sn 5.3 per nm² at 2.66–2.90 Å, Ge–Sn 2.1 per nm² at 2.83–2.94 Å", "structure": {"cell_A": [[8.564, 0.0, 0.0], [0.0, 10.968, 0.0], [0.0, 0.0, 36.0]], "symbols": "Cu Cu Sn Cu Cu Sn Cu Cu Cu Cu Sn Cu Cu Sn Cu Cu Cu Cu Sn Cu Cu Sn Cu Cu Cu Cu Sn Cu Cu Sn Cu Cu Cu Cu Sn Cu Cu Sn Cu Cu Cu Cu Sn Cu Cu Sn Cu Cu Cu Cu Sn Cu Cu Sn Cu Cu Cu Cu Sn Cu Cu Sn Cu Cu Cu Cu Sn Cu Cu Sn Cu Cu Cu Cu Sn Cu Cu Sn Cu Cu Pt Pt Ge Ge Ge Ge Pt Pt Pt Pt Ge Ge Ge Ge Pt Pt Pt Pt Ge Ge Ge Ge Pt Pt Pt Pt Ge Ge Ge Ge Pt Pt Pt Pt Ge Ge Ge Ge Pt Pt Pt Pt Ge Ge Ge Ge Pt Pt Pt Pt Ge Ge Ge Ge Pt Pt Pt Pt Ge Ge Ge Ge Pt Pt Pt Pt Ge Ge Ge Ge Pt Pt", "substrate_atoms": 80, "positions_from_the_learned_potential_A": [[8.56, 10.46, 6.81], [8.56, 7.54, 6.9], [8.56, 4.82, 6.55], [8.56, 2.13, 6.89], [2.14, 0.82, 7.39], [2.14, 9.0, 7.12], [2.14, 6.27, 7.41], [2.14, 3.38, 7.45], [8.56, 6.27, 8.98], [8.56, 3.5, 9.06], [8.56, 0.73, 9.09], [8.56, 8.93, 9.04], [2.14, 7.66, 9.66], [2.14, 4.89, 9.74], [2.14, 2.19, 9.77], [2.14, 10.16, 9.77], [8.56, 2.24, 11.3], [0.0, 10.27, 11.34], [0.0, 7.55, 11.35], [0.0, 4.8, 11.36], [2.14, 3.49, 12.1], [2.14, 0.72, 12.03], [2.14, 8.98, 12.07], [2.15, 6.07, 12.15], [8.55, 9.08, 13.65], [8.54, 6.18, 13.65], [8.54, 3.47, 13.71], [8.56, 0.66, 13.67], [2.09, 10.33, 14.34], [2.12, 7.55, 14.37], [2.17, 4.89, 14.45], [2.13, 2.02, 14.34], [0.03, 5.11, 15.88], [8.43, 1.88, 15.86], [8.39, 10.26, 16.34], [8.54, 7.56, 16.03], [2.07, 6.5, 16.96], [1.91, 3.4, 16.68], [2.04, 0.71, 16.45], [2.08, 9.01, 16.51], [4.28, 10.46, 6.81], [4.28, 7.54, 6.9], [4.28, 4.82, 6.55], [4.28, 2.13, 6.89], [6.42, 0.82, 7.39], [6.42, 9.0, 7.12], [6.42, 6.27, 7.41], [6.42, 3.38, 7.45], [4.28, 6.27, 8.98], [4.28, 3.5, 9.06], [4.28, 0.73, 9.09], [4.28, 8.93, 9.04], [6.42, 7.66, 9.66], [6.42, 4.89, 9.74], [6.42, 2.19, 9.77], [6.42, 10.16, 9.77], [4.28, 2.24, 11.3], [4.28, 10.27, 11.34], [4.28, 7.55, 11.35], [4.28, 4.8, 11.36], [6.42, 3.51, 12.08], [6.42, 0.73, 12.06], [6.43, 8.98, 12.08], [6.41, 6.11, 12.17], [4.29, 9.06, 13.62], [4.29, 6.17, 13.7], [4.31, 3.5, 13.72], [4.27, 0.71, 13.67], [6.46, 10.36, 14.45], [6.42, 7.64, 14.47], [6.4, 4.96, 14.42], [6.36, 1.92, 14.47], [4.22, 4.98, 16.16], [4.19, 2.12, 15.98], [4.28, 10.34, 15.98], [4.24, 7.48, 15.98], [6.55, 6.18, 16.8], [6.52, 3.52, 16.64], [6.3, 0.87, 16.88], [6.28, 8.69, 16.99], [1.57, 1.24, 29.21], [5.77, 10.39, 29.22], [3.26, 10.38, 29.45], [8.27, 10.39, 28.81], [6.02, 1.25, 27.7], [2.46, 1.25, 26.97], [8.45, 1.25, 26.85], [4.16, 10.39, 26.79], [5.99, 1.25, 25.2], [1.69, 10.39, 25.21], [7.75, 10.39, 25.11], [4.22, 10.4, 24.36], [1.96, 1.24, 23.51], [7.0, 1.27, 22.79], [4.48, 1.27, 22.66], [0.2, 10.4, 22.67], [1.9, 1.25, 21.03], [6.27, 10.41, 21.11], [3.71, 10.39, 20.95], [0.15, 10.38, 20.15], [6.45, 1.26, 19.3], [2.95, 1.16, 18.67], [0.32, 1.24, 18.46], [4.74, 10.34, 18.65], [1.57, 4.9, 29.21], [5.77, 3.08, 29.22], [3.26, 3.07, 29.45], [8.27, 3.08, 28.81], [6.02, 4.9, 27.7], [2.46, 4.9, 26.97], [8.45, 4.91, 26.85], [4.16, 3.08, 26.79], [5.99, 4.91, 25.2], [1.69, 3.08, 25.21], [7.75, 3.08, 25.11], [4.22, 3.09, 24.36], [1.96, 4.9, 23.51], [7.0, 4.89, 22.8], [4.46, 4.91, 22.65], [0.19, 3.07, 22.64], [1.92, 4.9, 21.05], [6.21, 3.13, 21.02], [3.68, 3.06, 20.89], [0.13, 3.1, 20.13], [6.42, 4.99, 19.21], [2.98, 5.0, 18.74], [0.37, 4.99, 18.48], [4.57, 3.06, 18.5], [1.57, 8.56, 29.21], [5.77, 6.73, 29.22], [3.26, 6.73, 29.45], [8.27, 6.73, 28.81], [6.02, 8.56, 27.7], [2.46, 8.56, 26.97], [8.45, 8.57, 26.85], [4.16, 6.73, 26.79], [5.99, 8.56, 25.2], [1.69, 6.74, 25.21], [7.75, 6.73, 25.11], [4.22, 6.75, 24.36], [1.96, 8.56, 23.51], [7.0, 8.56, 22.82], [4.47, 8.58, 22.67], [0.19, 6.73, 22.7], [1.9, 8.57, 21.04], [6.2, 6.73, 21.12], [3.69, 6.76, 20.92], [0.13, 6.72, 20.22], [6.49, 8.52, 19.37], [2.94, 8.55, 18.68], [0.34, 8.48, 18.49], [4.65, 6.79, 18.5]], "relaxed_positions_A": [[8.56, 10.46, 6.81], [8.56, 7.54, 6.9], [8.56, 4.82, 6.55], [8.56, 2.13, 6.89], [2.14, 0.82, 7.39], [2.14, 9.0, 7.12], [2.14, 6.27, 7.41], [2.14, 3.38, 7.45], [8.56, 6.27, 8.98], [8.56, 3.5, 9.06], [8.56, 0.73, 9.09], [8.56, 8.93, 9.04], [2.14, 7.66, 9.66], [2.14, 4.89, 9.74], [2.14, 2.19, 9.77], [2.14, 10.16, 9.77], [8.56, 2.24, 11.3], [0.0, 10.27, 11.34], [0.0, 7.55, 11.35], [0.0, 4.8, 11.36], [2.14, 3.5, 12.09], [2.14, 0.73, 12.04], [2.14, 8.98, 12.08], [2.14, 6.08, 12.17], [8.56, 9.07, 13.68], [8.54, 6.15, 13.68], [8.53, 3.45, 13.74], [8.56, 0.66, 13.71], [2.09, 10.33, 14.35], [2.12, 7.54, 14.4], [2.16, 4.87, 14.45], [2.13, 2.0, 14.39], [0.02, 5.09, 15.96], [8.43, 1.88, 15.93], [8.38, 10.26, 16.38], [8.52, 7.55, 16.09], [2.08, 6.49, 16.98], [1.94, 3.39, 16.7], [2.05, 0.68, 16.47], [2.08, 9.01, 16.52], [4.28, 10.46, 6.81], [4.28, 7.54, 6.9], [4.28, 4.82, 6.55], [4.28, 2.13, 6.89], [6.42, 0.82, 7.39], [6.42, 9.0, 7.12], [6.42, 6.27, 7.41], [6.42, 3.38, 7.45], [4.28, 6.27, 8.98], [4.28, 3.5, 9.06], [4.28, 0.73, 9.09], [4.28, 8.93, 9.04], [6.42, 7.66, 9.66], [6.42, 4.89, 9.74], [6.42, 2.19, 9.77], [6.42, 10.16, 9.77], [4.28, 2.24, 11.3], [4.28, 10.27, 11.34], [4.28, 7.55, 11.35], [4.28, 4.8, 11.36], [6.43, 3.53, 12.07], [6.42, 0.75, 12.06], [6.43, 8.99, 12.07], [6.42, 6.12, 12.17], [4.29, 9.06, 13.63], [4.29, 6.16, 13.7], [4.31, 3.47, 13.72], [4.27, 0.67, 13.7], [6.46, 10.34, 14.41], [6.42, 7.64, 14.46], [6.4, 4.94, 14.41], [6.36, 1.88, 14.53], [4.2, 4.98, 16.16], [4.2, 2.09, 16.01], [4.3, 10.31, 16.01], [4.24, 7.48, 16.02], [6.46, 6.17, 16.72], [6.51, 3.52, 16.66], [6.31, 0.85, 16.94], [6.3, 8.66, 17.03], [1.48, 1.23, 29.23], [5.68, 10.37, 29.25], [3.17, 10.37, 29.47], [8.19, 10.37, 28.83], [5.93, 1.23, 27.73], [2.37, 1.23, 27.0], [8.37, 1.24, 26.87], [4.08, 10.37, 26.82], [5.91, 1.24, 25.22], [1.61, 10.38, 25.24], [7.67, 10.38, 25.14], [4.14, 10.39, 24.39], [1.87, 1.23, 23.53], [6.94, 1.26, 22.81], [4.43, 1.26, 22.69], [0.12, 10.38, 22.68], [1.86, 1.23, 21.07], [6.2, 10.39, 21.11], [3.67, 10.38, 20.97], [0.14, 10.36, 20.19], [6.48, 1.24, 19.35], [2.93, 1.15, 18.72], [0.35, 1.21, 18.49], [4.72, 10.35, 18.64], [1.48, 4.89, 29.23], [5.68, 3.06, 29.25], [3.17, 3.06, 29.47], [8.19, 3.06, 28.83], [5.93, 4.89, 27.73], [2.37, 4.89, 27.0], [8.37, 4.9, 26.87], [4.08, 3.06, 26.82], [5.91, 4.89, 25.22], [1.61, 3.07, 25.24], [7.67, 3.06, 25.14], [4.14, 3.08, 24.39], [1.87, 4.89, 23.53], [6.94, 4.88, 22.82], [4.43, 4.9, 22.69], [0.14, 3.05, 22.67], [1.9, 4.89, 21.1], [6.16, 3.12, 21.02], [3.66, 3.05, 20.93], [0.12, 3.08, 20.18], [6.48, 4.97, 19.21], [3.01, 4.98, 18.79], [0.46, 4.93, 18.53], [4.58, 3.04, 18.52], [1.48, 8.54, 29.23], [5.68, 6.72, 29.25], [3.17, 6.72, 29.47], [8.19, 6.72, 28.83], [5.93, 8.55, 27.73], [2.37, 8.55, 27.0], [8.37, 8.55, 26.87], [4.08, 6.72, 26.82], [5.91, 8.55, 25.22], [1.61, 6.72, 25.24], [7.67, 6.72, 25.14], [4.14, 6.74, 24.39], [1.87, 8.54, 23.53], [6.94, 8.54, 22.84], [4.43, 8.56, 22.7], [0.13, 6.72, 22.7], [1.88, 8.55, 21.07], [6.17, 6.71, 21.1], [3.68, 6.75, 20.95], [0.13, 6.71, 20.23], [6.5, 8.52, 19.4], [2.94, 8.54, 18.72], [0.37, 8.49, 18.52], [4.68, 6.77, 18.52]], "largest_force_eV_per_A": 0.019}, "run_times": ["structure search with the learned potential PET-MAD and D3 (152 atoms): 257 s on 16 vCPUs (AMD EPYC).", "r²SCAN+rVV10 relaxation of a slab in our DFT code, 5 runs (72 to 152 atoms): 52 to 811 s each on 16 vCPUs (AMD EPYC, Intel Xeon).", "r²SCAN+rVV10 single point of a slab in our DFT code, 2 runs (152 atoms): 334 to 358 s each on 60 vCPUs (Intel Xeon).", "r²SCAN+rVV10 single point of a slab in our DFT code, 3 runs (72 to 80 atoms): 114 to 130 s each on 16 vCPUs (Intel Xeon)."]}